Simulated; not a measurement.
{"formula": "MgCoNiGa", "space_group": "F-43m", "property": "optical response and colour of a metal", "method": {"name": "r²SCAN", "program": "dft", "known_error": "In our tests on 21 metals, its reflectance near 633 nm missed the measured one by 4 percentage points in the median, but by 19 to 28 in copper, TiN and AuAl₂, and in an earlier test by 38 in VN."}, "notes": ["The spectrum is that of independent particles, without local fields or spin–orbit coupling. The free electrons' damping isn't calculated, but taken as 0.1 eV. The transitions between bands are smeared by 0.1 eV, and their lifetimes, which would smooth peaks and dips, are left out.", "A reflectance is a flat surface's at normal incidence, and the colour is that of its mirror reflection in daylight. They and ε are means over polarisations. The film is free-standing and has that mean ε, and the sunlight is AM1.5G. The sphere is far smaller than the wavelength, and a value for a range is a mean over photon energy.", "These are the figures of the magnetic order that is given, and can change much with that order. The plasma energy and colour can be far off if the moments are false. Its magnetic order, with its orbitals, has less symmetry than the structure, and so adds to any difference between polarisations. Domains, or warmth, would average that part out.", "The lowest plasmon is taken as the first energy at which ε₁ rises through zero with an ε₂ under 2, or under 5 if that zero is sharp. The strongest peak of energy loss can lie far higher. Over 8 eV ε₁ often grazes zero, so the plasmon can be many eV wide, and another zero could have counted. Its energy hasn't been tested against measurement.", "The remaining notes are on the crystal's structure and ground state.", "r²SCAN puts the magnetic metals Cr, Fe and Co too low in energy beside many of their compounds, so one that has been made can seem unstable, most of all where that element is among its competing phases.", "r²SCAN can give a metal moments that are too large, or that the real one lacks, and can choose the wrong order."], "structure": {"cell": {"a": 5.863}, "sites": [["Mg", "4a", 0, 0, 0], ["Co", "4c", 0.25, 0.25, 0.25], ["Ni", "4d", 0.75, 0.75, 0.75], ["Ga", "4b", 0.5, 0.5, 0.5]], "relaxed_in": "r²SCAN", "starting_structure": "a calculated one from the Open Quantum Materials Database"}, "values": {"unscreened_plasma_energy_of_free_electrons_eV": 4.49, "polarisation_of_plasmon_and_onset": "in the direction in which the crystal conducts best", "lowest_plasmon_eV": 15.95, "interband_onset_eV": null, "reflectance_percent": {"450 nm": 45, "550 nm": 53, "633 nm": 61, "650 nm": 62}, "permittivity_at_633_nm": {"ε1": -7.4, "ε2": 18}, "interband_ε2": {"0.5 eV": 29, "0.75 eV": 19, "1 eV": 22, "1.25 eV": 29, "1.5 eV": 29, "2 eV": 17, "3 eV": 8.5, "5 eV": 8.5}, "plasmonic_quality_−ε1/ε2_at_633_nm": 0.41, "colour_CIELAB": {"L*": 79, "a*": 3, "b*": 10, "C*": 10}, "sunlight_absorbed_by_an_opaque_piece_percent": 43, "daylight_through_a_10_nm_film_percent": 31, "width_of_hyperbolic_range_eV": null, "absorption_of_a_small_sphere_in_water_um2_per_um3": {"400 to 700 nm": 22, "700 to 1350 nm": 5.0}, "mean_interband_ε2_from_800_to_2500_nm": 25}, "ground_state": {"method": "r²SCAN", "program": "dft", "energy_above_hull_meV_per_atom": 94, "magnetic_order": "antiferromagnetic"}, "notes_on_the_results": {"notes": ["The free electrons' plasma energy is 4.49 eV (4.9 at 29° from b, 4.9 at 29° from a and 3.6 along c). The plasmon is given for light polarised in the direction in which the crystal conducts best. That polarisation's ε₁ first rises through zero at 0.99 eV, but with an ε₂ of 23 that is too damped to count as a plasmon. The lowest zero that is sharp, or has little loss, is the plasmon at 15.95 eV.", "Up to 8 eV, the mean ε₂ of the transitions between bands has local peaks of 30 at 1.4 eV and 12 at 4.4 eV. For light polarised in the direction in which the crystal conducts best, the ε₂ of the transitions between bands is already over 1 at 0.3 eV, the lowest energy that is looked at, so no onset is given. A clear window, in which it stays under 1 just above the plasmon, is looked for only where the plasmon lies under 5 eV.", "The absorption of a small sphere of it in water has no strong, clear peak between 0.5 and 5 eV, but rises to 62 μm² per μm³ by 5 eV. The sphere's plasmon needs ε₁ near −3.5 and a small ε₂.", "From 2.62 eV to 3.10 eV, ε₁ is negative for one polarisation and positive for another, and that is the widest of several such stretches. But to count as hyperbolic it has to be larger in size than ε₂ in both, and no such range is 0.05 eV wide. Within that stretch it comes nearest at 3.02 eV, where ε is −0.83 + 7.3i along c and 0.99 + 9.1i along a.", "The order of its spins splits polarisations that the structure makes alike, so its contrast between polarisations and any hyperbolic range may owe something to that order, and aren't given as values."]}, "run_times": {"this_property": ["r²SCAN single point with independent-particle optics (8 atoms, 864 k-points, 113 bands, k·p interpolation between the k-points, spin-polarised): 3.5 min on 4 vCPUs (AMD EPYC)."]}}